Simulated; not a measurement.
{"formula": "LaFe6Ga6", "space_group": "Immm", "property": "magnetic moments under pressure", "method": {"name": "r²SCAN, from cells of slightly less and more volume with the shape and atoms relaxed, at 0 K", "program": "dft", "known_error": "In our tests of r²SCAN on three strongly magnetic metals, the net moment's fall with pressure was within 12% of the measured one in two of them, but three times too small in YFe₂, and in 29 crystals whose d ln m/d ln V was 1 or more, another meta-GGA found no magnetic order in half, and typically differed by a factor of two in the rest."}, "notes": ["The remaining notes are on the crystal's structure and ground state.", "r²SCAN puts the magnetic metals Cr, Fe and Co too low in energy beside many of their compounds, so one that has been made can seem unstable, most of all where that element is among its competing phases.", "r²SCAN can give a metal moments that are too large, or that the real one lacks, and can choose the wrong order."], "caution": "Some of these results are doubtful; see the notes after them.", "structure": {"cell": {"a": 5.032, "b": 8.749, "c": 8.765}, "sites": [["La", "2a", 0, 0, 0], ["Fe", "4h", 0, 0.2582, 0.5], ["Fe", "8k", 0.25, 0.25, 0.25], ["Ga", "4g", 0, 0.338, 0], ["Ga", "4i", 0, 0, 0.3503], ["Ga", "4j", 0.5, 0, 0.2024]], "relaxed_in": "r²SCAN", "starting_structure": "a calculated one from the Alexandria database"}, "values": {"log_moment_slope_with_log_volume": 1.47, "hydrostatic_bulk_modulus_GPa": 95.6}, "ground_state": {"method": "r²SCAN", "program": "dft", "energy_above_hull_meV_per_atom": 77, "magnetic_order": "ferromagnetic"}, "notes_on_the_results": {"notes": ["With 2% less and more volume (steps of 0.02 in ln V), and the shape and atoms relaxed, in the same magnetic order, the pressure changes by +1.99 and −1.84 GPa, which is a bulk modulus of 95.6 GPa. Each 1% of volume changes a by 0.25%, b by 0.37% and c by 0.38%.", "The integral of the spin density's size, which is 1.35 μB per atom, changes by −3.10% when squeezed and by +2.78% when stretched, so d ln m/d ln V is 1.47. The net moment changes by −0.484 and +0.479 μB per formula unit.", "Its elastic constants didn't settle whether the structure is mechanically stable, and these results are for it with its symmetry kept."]}, "run_times": {"this_property": ["r²SCAN relaxation in a fixed cell, 8 runs (13 atoms, 500 k-points, spin-polarised): from 25 s to 82 s (both of those: 3 steps) on 16 vCPUs, summing to 7.1 min."]}}